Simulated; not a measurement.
{"formula": "Fe5Si3", "space_group": "P6_3/mcm", "property": "dilute substitutional solute", "of": {"solute": "Mo"}, "method": {"name": "r²SCAN supercell, relaxed in a fixed cell and corrected for its strain", "program": "dft", "known_error": "In pure non-magnetic metals, plain r²SCAN missed 22 measured heats of solution by 0.13 eV on average and up to 0.5, 32 changes of volume by 0.6 Å³ and up to 3.8, with transition metals' the worst, and 18 bindings with a vacancy by 0.07 eV and up to 0.2, and all three heats at saturation were 0.3 to 0.7 eV too high; no compound was checked; no magnet was checked in this functional."}, "notes": ["One atom of Mo took the place of one of Fe or Si in an antiferromagnetic supercell of 64 atoms that repeats every 8.2 Å, and the atoms were relaxed in the fixed cell. Each of five unlike sites was calculated.", "An element's sites are numbered in the order in which the structure lists them.", "The remaining notes are on the crystal's structure and ground state.", "r²SCAN puts the magnetic metals Cr, Fe and Co too low in energy beside many of their compounds, so one that has been made can seem unstable, most of all where that element is among its competing phases.", "r²SCAN can give a metal moments that are too large, or that the real one lacks, and can choose the wrong order."], "caution": "The crystal's structure or ground state is in some doubt; see the notes after the results.", "structure": {"cell": {"a": 6.72, "c": 4.671}, "sites": [["Fe", "4d", "1/3", "2/3", 0], ["Fe", "6g", 0.2343, 0, 0.25], ["Si", "6g", 0.6011, 0, 0.25]], "relaxed_in": "r²SCAN", "starting_structure": "a measured one from the Crystallography Open Database"}, "values": {"replaces": "Fe", "site": ["Fe", "6g", 0.2343, 0, 0.25], "heat_of_solution_from_its_element_eV": -0.14, "chemical_potential_of_the_replaced_atom_for_that_heat_from_its_element_eV": -0.16, "heat_of_solution_at_saturation_eV": 0.49, "change_of_volume_Å3_per_solute_atom": 4.2, "solute_moment_μB": 0.2}, "ground_state": {"method": "r²SCAN", "program": "dft", "energy_above_hull_meV_per_atom": 6, "magnetic_order": "antiferromagnetic"}, "notes_on_the_results": {"notes": ["Its heat of solution on Fe2 is −0.14 eV, counted from bcc Mo (space group Im-3m), so dissolving it gives off heat. That is for the growth of the host that favours the solute most, with a chemical potential, counted from the element at 0 K, of −0.16 eV for Fe, in equilibrium with solid Fe₃Si from our own calculations and solid FeSi from the Materials Project. The heat would be 0.07 eV on Fe2, 1.24 eV on Fe1, 2.12 eV on Si and 2.54 eV on Si, in the growth that favours each. At saturation the heat on Fe2 is 0.49 eV, with chemical potentials, counted from the elements at 0 K, of −0.63 eV for Mo and −0.16 eV for Fe, in equilibrium with solid Fe₃Si from our own calculations, solid FeSi from the Materials Project and solid MoSi₂ from the Materials Project. That heat depends on how stable solid Fe₃Si really is, for which only a predicted structure was used. The higher the heat at saturation, the less dissolves.", "With the Mo on Fe2, relaxing moves the nearest atoms: 5 Si by between 0.02 Å inwards and 0.16 Å outwards; 1 Fe by 0.08 Å outwards. The Mo ends 0.10 Å off the site, and as nearest neighbours has 5 Si at 2.44 to 2.61 Å and 6 Fe at 2.62 to 2.86 Å. By the cell's stress and the host's bulk modulus, each atom of Mo would swell the crystal by 4.2 Å³, or 37% of a mean atom's volume. The solute is set against the supercell relaxed without it, which lies 0.09 eV under the undistorted crystal. The Mo has a moment of 0.17 μB. A real solute's may fluctuate or be screened, which this calculation can't show, and its size and heat depend on it. The cell has a net moment of 2.18 μB, against the solute's.", "On Fe2 the Mo would change the volume by +4.8 Å³, has next to no moment, and has 5 Si at 2.41 to 2.62 Å and 6 Fe at 2.73 to 2.83 Å. On Fe1 it would change the volume by +9.3 Å³, has next to no moment, and has 4 Fe at 2.39 to 2.86 Å and 6 Si at 2.45 Å. On Si it would change the volume by +8.0 Å³, has a moment of 0.18 μB, and has 9 Fe at 2.38 to 2.63 Å and 2 Si at 2.67 Å.", "With the Mo on Si, a check fails. The crystal itself has a lower form, into which the defect lets it relax. With the atom put back, the supercell of 64 atoms relaxes to 3 meV per atom under the crystal, or 0.22 eV in all. There Fe has moved furthest, by 0.19 Å, and to within 0.1 Å the space group is Pmn2_1. In a metal, so small a gain may come from the sampling of k-points. That bears only on a much dearer site's figure.", "No site between the atoms was calculated. Each cell was relaxed again after the Mo had been pushed 0.3 Å off its place, so that no symmetry could hold it. That relaxation gained 0.03 eV for the lone Mo on Fe2 and 0.03 eV for the lone Mo on Si, but a later run or check failed there, so the results above leave that out. A lower form may still have been missed. Zero-point motion and the entropy of vibrations are left out.", "The remaining notes are on the crystal's structure and ground state.", "In its magnetic order, a distortion strains the crystal by up to 1.2% and shifts atoms by up to 0.09 Å, which is averaged out in the structure that is given."]}, "run_times": {"this_property": ["Choice of a supercell: 1 s on 16 vCPUs (AMD EPYC).", "r²SCAN single point, 31 runs (spin-polarised): from 45 s (64 atoms, 24 k-points) to 14 min (64 atoms, 245 k-points) on 16 vCPUs (AMD EPYC), summing to 2.2 h.", "r²SCAN relaxation in a fixed cell, 17 runs (64 atoms, 24 k-points, spin-polarised): from 2.1 min (8 steps) to 6.8 min (13 steps) on 16 vCPUs (AMD EPYC), summing to 61 min.", "Together these used 52 vCPU-hours.", "Its runs, timed or not, include those on the perfect crystal, but not any shared ones behind its elements' energies and its competing phases."]}}